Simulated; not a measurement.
{"material": "amorphous Al₂Zr₂O₇ on Si", "family": "amorphous insulators on silicon, germanium and other cubic channels", "design": {"channel": "Si", "host": "Al", "guest": "Zr", "share": 0.5, "nitrogen": 0}, "what": "one periodic stack of amorphous Al₂Zr₂O₇ and Si(001), with two interfaces", "formula": "Al22Zr22O93Si88", "method": "A stack is periodic, with two abrupt interfaces on Si(001), and has no native oxide, interlayer, hydrogen or fixed charge. The insulator has just enough extra anions to take the electrons of the faces' cut bonds. The insulator was melted and quenched between the faces by the learned potential PET-MAD, with every mass set to 25 u, under restraints that keep the channel whole, its back bonds free of anions, the anions apart and the film unpolarised. Then r²SCAN relaxed it for up to about eight steps at one k-point, with the channel's inner planes held, and lined up the two sides by the potentials at their atoms. The insulator's edges are medians over 6 cells of the glass alone, which PET-MAD quenched and r²SCAN relaxed. They are from PBE0 with 1/ε∞ of exact exchange, in one snapshot of PET-MAD's zero-point and 300 K vibrations. The channel's edges are HSE06's at r²SCAN's lattice, with the valence edge raised as spin–orbit coupling raises r²SCAN's. The code is our DFT code, but for the channel's lattice and spin–orbit shift and the glass's ε∞, which are VASP's.", "check_against_measurements": {"summary": "This method failed its check, against internal photoemission from one group on 12 channels and photoemission from seven groups on silicon. Between channels, a change in the insulator's conduction edge over the channel's valence edge was 0.68 eV off (root mean square), where 0.5 was allowed and predicting no change gives 0.70. A change of insulator was 0.69 eV off for electrons, against 0.64, and 0.87 for holes, against 0.92. Without silica, both were about twice as far off as predicting no change. Against internal photoemission, the conduction edges of insulators other than silica lay 0.5 eV too low on silicon, on average, and 0.5 eV too high on germanium. Barriers for holes were 0.7 eV too high on average, and Al₂O₃'s and HfO₂'s on silicon 0.9 to 2.3 eV too high. Nine of the alloy channels weren't compared, SiGe among them. The channel's gap, which the barrier for electrons subtracts, is unchecked, as are the density, the permittivity and the bonds.", "properties": {}}, "caveats": ["The potential feels no long-range field, and it sets where the ions near the interface end up, and so the interface's dipole. Melting eight pairs again in r²SCAN moved their mean barriers by up to 0.7 eV, and the standard errors leave that out.", "A stack has a gap if r²SCAN gives it over 0.3 eV at its one k-point. The others are averaged in, and the mean is unsound if they are the majority.", "By our own rule, a cell is partly crystallised if its cations' strongest Bragg peak is over half a perfect crystal's. Glassy ones have 0.15 to 0.4 of it, and some lie between.", "The hybrid's gaps of these glasses can miss those of real films by about 2 eV either way. Silica's is 9.9 eV against a measured 8.9 (Afanas'ev and Stesmans, 2000)."], "against_photoemission": "This very pair wasn't compared. In the check's Al₂O₃ on Si, the insulator's conduction edge over the channel's valence edge is 1.37 eV below the median of 4 series of measurements (whose values span 0.6 eV), and the barrier for holes is 1.87 eV above the median of 6 series of measurements (whose values span 1.0 eV). In the check's Al₂Hf₂O₇ on Si, the insulator's conduction edge over the channel's valence edge is 0.76 eV below one group's measured value, and the barrier for holes is 1.77 eV above one group's measured value. In the check's AlLaO₃ on Si, the insulator's conduction edge over the channel's valence edge is within 0.1 eV of one group's measured value, and the barrier for holes is 0.36 eV above what follows from that group's gap of the insulator. In the check's ZrO₂ on Si, the insulator's conduction edge over the channel's valence edge is 0.57 eV below the median of 3 series of measurements (whose values span 1.0 eV), and the barrier for holes is 0.30 eV above the median of 3 series of measurements (whose values span 0.6 eV). This design may miss by another amount.", "this_stack": {"electron_barrier_ev": 1.586, "hole_barrier_ev": 3.631, "r2scan_gap_at_one_k_point_ev": 0.664}, "mean_of_all_stacks": {"electron_barrier_ev": 1.27, "hole_barrier_ev": 3.947, "percent_with_a_gap": 100.0}, "partly_crystallised": false, "strongest_bragg_peak_of_the_cations": 0.21, "mean_atom_of_the_channel_faces": {"bonds_to_insulator_anions": 1.938, "bonds_to_insulator_cations": 0.0, "bonds_along_the_face": 0.0, "share_with_under_four_bonds": 0.062}, "largest_force_left_ev_angstrom": 0.106, "quench_ps": 13.8, "structure_from_learned_potential": {"lattice_angstrom": [[10.88, 0.0, 0.0], [0.0, 10.88, 0.0], [0.0, 0.0, 30.937]], "sites_fractional": [["Si", 0.9834, 0.969, 0.4402], ["Si", 0.2801, 0.2742, 0.4444], ["Si", 0.9777, 0.4829, 0.4232], ["Si", 0.2775, 0.7644, 0.4414], ["Si", 0.468, 0.9904, 0.4361], ["Si", 0.801, 0.263, 0.4468], ["Si", 0.5023, 0.4706, 0.4461], ["Si", 0.7543, 0.7883, 0.4362], ["Si", 0.1409, 0.376, 0.3957], ["Si", 0.3641, 0.1308, 0.3938], ["Si", 0.1284, 0.8656, 0.397], ["Si", 0.3914, 0.6197, 0.4006], ["Si", 0.6368, 0.3594, 0.4015], ["Si", 0.8876, 0.1224, 0.3972], ["Si", 0.6212, 0.8942, 0.3922], ["Si", 0.8619, 0.6371, 0.3942], ["Si", 0.0059, 0.2512, 0.3524], ["Si", 0.2438, 0.9984, 0.3517], ["Si", 0.001, 0.7496, 0.3514], ["Si", 0.2598, 0.5076, 0.3528], ["Si", 0.5034, 0.2497, 0.3531], ["Si", 0.7557, 0.0103, 0.3509], ["Si", 0.5026, 0.7509, 0.3527], ["Si", 0.7447, 0.4941, 0.3533], ["Si", 0.125, 0.125, 0.3077], ["Si", 0.375, 0.375, 0.3077], ["Si", 0.125, 0.625, 0.3077], ["Si", 0.375, 0.875, 0.3077], ["Si", 0.625, 0.125, 0.3077], ["Si", 0.875, 0.375, 0.3077], ["Si", 0.625, 0.625, 0.3077], ["Si", 0.875, 0.875, 0.3077], ["Si", 0.0, 0.0, 0.2637], ["Si", 0.25, 0.25, 0.2637], ["Si", 0.0, 0.5, 0.2637], ["Si", 0.25, 0.75, 0.2637], ["Si", 0.5, 0.0, 0.2637], ["Si", 0.75, 0.25, 0.2637], ["Si", 0.5, 0.5, 0.2637], ["Si", 0.75, 0.75, 0.2637], ["Si", 0.125, 0.375, 0.2198], ["Si", 0.375, 0.125, 0.2198], ["Si", 0.125, 0.875, 0.2198], ["Si", 0.375, 0.625, 0.2198], ["Si", 0.625, 0.375, 0.2198], ["Si", 0.875, 0.125, 0.2198], ["Si", 0.625, 0.875, 0.2198], ["Si", 0.875, 0.625, 0.2198], ["Si", 0.0, 0.25, 0.1758], ["Si", 0.25, 0.0, 0.1758], ["Si", 0.0, 0.75, 0.1758], ["Si", 0.25, 0.5, 0.1758], ["Si", 0.5, 0.25, 0.1758], ["Si", 0.75, 0.0, 0.1758], ["Si", 0.5, 0.75, 0.1758], ["Si", 0.75, 0.5, 0.1758], ["Si", 0.125, 0.125, 0.1319], ["Si", 0.375, 0.375, 0.1319], ["Si", 0.125, 0.625, 0.1319], ["Si", 0.375, 0.875, 0.1319], ["Si", 0.625, 0.125, 0.1319], ["Si", 0.875, 0.375, 0.1319], ["Si", 0.625, 0.625, 0.1319], ["Si", 0.875, 0.875, 0.1319], ["Si", 0.0025, 0.9978, 0.0861], ["Si", 0.2493, 0.2498, 0.0877], ["Si", 0.0019, 0.499, 0.0863], ["Si", 0.251, 0.7482, 0.0863], ["Si", 0.4991, 0.0005, 0.087], ["Si", 0.7503, 0.2504, 0.0869], ["Si", 0.503, 0.4962, 0.0898], ["Si", 0.7494, 0.7523, 0.0884], ["Si", 0.1287, 0.374, 0.0418], ["Si", 0.3755, 0.1266, 0.0432], ["Si", 0.1322, 0.8741, 0.04], ["Si", 0.3779, 0.6143, 0.0461], ["Si", 0.6258, 0.3778, 0.0439], ["Si", 0.8754, 0.1271, 0.0426], ["Si", 0.6238, 0.8753, 0.0432], ["Si", 0.8734, 0.6269, 0.0445], ["Si", 0.0202, 0.2312, 0.9987], ["Si", 0.2348, 0.0262, 0.9962], ["Si", 0.9813, 0.7667, 0.0001], ["Si", 0.283, 0.4708, 0.9989], ["Si", 0.4892, 0.2649, 0.0004], ["Si", 0.7676, 0.9829, 0.9998], ["Si", 0.5153, 0.7241, 0.0037], ["Si", 0.727, 0.5255, 0.0004], ["O", 0.9013, 0.2751, 0.7189], ["O", 0.0422, 0.0131, 0.4847], ["O", 0.9739, 0.2723, 0.9516], ["O", 0.739, 0.0044, 0.9476], ["Zr", 0.2269, 0.2486, 0.5554], ["Al", 0.1947, 0.5555, 0.9034], ["Al", 0.259, 0.0882, 0.8959], ["Al", 0.4462, 0.035, 0.5336], ["O", 0.4096, 0.3142, 0.8099], ["O", 0.7791, 0.4021, 0.5427], ["O", 0.6861, 0.177, 0.5805], ["Zr", 0.0668, 0.2611, 0.748], ["Zr", 0.412, 0.5673, 0.601], ["O", 0.0696, 0.4961, 0.6338], ["O", 0.4374, 0.3098, 0.7282], ["O", 0.4212, 0.9594, 0.6595], ["Zr", 0.3491, 0.2756, 0.6699], ["Al", 0.3258, 0.2403, 0.7649], ["O", 0.9724, 0.791, 0.7204], ["O", 0.231, 0.5367, 0.9567], ["O", 0.0003, 0.7331, 0.9497], ["O", 0.8758, 0.06, 0.5567], ["O", 0.7887, 0.5255, 0.8414], ["O", 0.1519, 0.2102, 0.8855], ["O", 0.2289, 0.2117, 0.6254], ["Zr", 0.4353, 0.9267, 0.7693], ["O", 0.5142, 0.9841, 0.9075], ["O", 0.2634, 0.9467, 0.8666], ["O", 0.8092, 0.9737, 0.7663], ["O", 0.8964, 0.3273, 0.8734], ["Al", 0.6199, 0.0966, 0.9233], ["O", 0.3862, 0.3765, 0.4543], ["O", 0.1887, 0.2714, 0.7988], ["O", 0.6527, 0.3032, 0.7942], ["O", 0.8349, 0.3702, 0.6352], ["O", 0.2281, 0.2158, 0.7166], ["O", 0.9652, 0.1591, 0.6338], ["O", 0.2288, 0.2307, 0.4906], ["O", 0.7757, 0.8756, 0.8563], ["Zr", 0.8932, 0.7101, 0.5699], ["O", 0.4196, 0.1828, 0.558], ["O", 0.5145, 0.646, 0.6438], ["Al", 0.7278, 0.0061, 0.5741], ["O", 0.3265, 0.4541, 0.6551], ["O", 0.0429, 0.5403, 0.8905], ["O", 0.1197, 0.4304, 0.7176], ["O", 0.6624, 0.7588, 0.7876], ["Zr", 0.3849, 0.6058, 0.8357], ["O", 0.4937, 0.0615, 0.4804], ["O", 0.715, 0.6274, 0.5568], ["O", 0.5062, 0.7288, 0.8716], ["O", 0.3847, 0.3654, 0.9837], ["O", 0.806, 0.208, 0.4942], ["Zr", 0.6105, 0.7725, 0.536], ["O", 0.0314, 0.601, 0.5526], ["O", 0.5695, 0.503, 0.491], ["O", 0.5954, 0.5387, 0.7242], ["Al", 0.8601, 0.719, 0.6887], ["O", 0.8907, 0.3874, 0.4482], ["O", 0.4278, 0.7549, 0.7198], ["O", 0.6933, 0.9599, 0.6277], ["O", 0.369, 0.09, 0.7745], ["O", 0.4504, 0.6825, 0.5516], ["Zr", 0.8262, 0.3472, 0.8142], ["O", 0.6661, 0.7512, 0.476], ["O", 0.3251, 0.9292, 0.5438], ["O", 0.622, 0.6282, 0.9863], ["Zr", 0.9026, 0.9859, 0.8285], ["Al", 0.5448, 0.2537, 0.5874], ["Al", 0.0688, 0.9179, 0.7372], ["O", 0.0578, 0.9257, 0.7955], ["Al", 0.911, 0.5025, 0.6502], ["O", 0.8766, 0.665, 0.6332], ["O", 0.8719, 0.8705, 0.4521], ["O", 0.156, 0.9532, 0.6474], ["Al", 0.1092, 0.0952, 0.6254], ["O", 0.1229, 0.124, 0.9891], ["O", 0.2582, 0.4403, 0.5696], ["Zr", 0.1586, 0.815, 0.837], ["Zr", 0.8743, 0.5093, 0.9012], ["O", 0.3823, 0.8712, 0.4483], ["O", 0.2789, 0.0041, 0.9457], ["O", 0.8988, 0.5638, 0.7037], ["O", 0.9344, 0.0674, 0.8854], ["O", 0.1239, 0.0901, 0.5669], ["O", 0.7099, 0.7642, 0.7018], ["O", 0.2279, 0.7238, 0.4887], ["O", 0.875, 0.8771, 0.988], ["Zr", 0.8611, 0.2553, 0.5588], ["Al", 0.8581, 0.2339, 0.6654], ["O", 0.5445, 0.9869, 0.8152], ["O", 0.5791, 0.9558, 0.5509], ["Zr", 0.0366, 0.5719, 0.7493], ["Al", 0.6465, 0.4839, 0.5405], ["Al", 0.561, 0.6748, 0.6973], ["O", 0.9718, 0.4288, 0.7836], ["O", 0.7854, 0.6863, 0.9043], ["Al", 0.0996, 0.4742, 0.5765], ["O", 0.0158, 0.0706, 0.7275], ["Al", 0.9913, 0.2138, 0.8994], ["Al", 0.8559, 0.1129, 0.7391], ["O", 0.7526, 0.1278, 0.6926], ["O", 0.1409, 0.6734, 0.7898], ["Zr", 0.5277, 0.1629, 0.8318], ["O", 0.0446, 0.8431, 0.557], ["O", 0.3613, 0.5543, 0.773], ["O", 0.2577, 0.697, 0.8814], ["O", 0.5084, 0.2105, 0.6427], ["Zr", 0.871, 0.8462, 0.9154], ["O", 0.4358, 0.7799, 0.9642], ["O", 0.1956, 0.6472, 0.7042], ["O", 0.2831, 0.4605, 0.8667], ["O", 0.0439, 0.3295, 0.5591], ["Zr", 0.5258, 0.4366, 0.7683], ["Al", 0.7019, 0.8657, 0.7487], ["Zr", 0.4028, 0.8514, 0.907], ["O", 0.5615, 0.1932, 0.9631], ["Al", 0.2725, 0.3011, 0.8493], ["Zr", 0.2876, 0.8433, 0.6659], ["O", 0.5532, 0.5412, 0.8257], ["Al", 0.0148, 0.9974, 0.5396], ["O", 0.0061, 0.8407, 0.8707], ["O", 0.2281, 0.8718, 0.7315], ["O", 0.3741, 0.1815, 0.8727], ["Zr", 0.6767, 0.6912, 0.8455], ["Zr", 0.5918, 0.0423, 0.6673], ["O", 0.6547, 0.1764, 0.8757], ["O", 0.7809, 0.8491, 0.5554], ["Al", 0.1867, 0.5129, 0.6736], ["O", 0.5368, 0.4187, 0.5788], ["O", 0.3434, 0.7804, 0.8023], ["O", 0.7921, 0.4724, 0.9578], ["O", 0.5818, 0.9594, 0.728], ["O", 0.2699, 0.709, 0.6116], ["Al", 0.2904, 0.6986, 0.7507], ["O", 0.9017, 0.1749, 0.7952], ["Zr", 0.2287, 0.7841, 0.5501]]}, "structure_after_r2scan": {"lattice_angstrom": [[10.88, 0.0, 0.0], [0.0, 10.88, 0.0], [0.0, 0.0, 30.937]], "sites_fractional": [["Si", 0.9806, 0.967, 0.4404], ["Si", 0.2734, 0.2744, 0.4438], ["Si", 0.969, 0.4791, 0.4229], ["Si", 0.2754, 0.7649, 0.4408], ["Si", 0.4653, 0.9901, 0.4363], ["Si", 0.7937, 0.2604, 0.4446], ["Si", 0.4947, 0.47, 0.4456], ["Si", 0.7513, 0.7879, 0.4358], ["Si", 0.1361, 0.3767, 0.3955], ["Si", 0.3614, 0.1305, 0.3946], ["Si", 0.1265, 0.866, 0.3973], ["Si", 0.3885, 0.6196, 0.4009], ["Si", 0.6316, 0.36, 0.4016], ["Si", 0.8859, 0.1204, 0.3972], ["Si", 0.6185, 0.8942, 0.3925], ["Si", 0.8591, 0.6377, 0.3943], ["Si", 0.0035, 0.2494, 0.3521], ["Si", 0.2431, 0.998, 0.3517], ["Si", 0.0003, 0.749, 0.3514], ["Si", 0.258, 0.5068, 0.3526], ["Si", 0.5011, 0.2485, 0.353], ["Si", 0.7542, 0.0082, 0.3507], ["Si", 0.5012, 0.75, 0.3527], ["Si", 0.7431, 0.4922, 0.3532], ["Si", 0.125, 0.125, 0.3077], ["Si", 0.375, 0.375, 0.3077], ["Si", 0.125, 0.625, 0.3077], ["Si", 0.375, 0.875, 0.3077], ["Si", 0.625, 0.125, 0.3077], ["Si", 0.875, 0.375, 0.3077], ["Si", 0.625, 0.625, 0.3077], ["Si", 0.875, 0.875, 0.3077], ["Si", 0.0, 0.0, 0.2637], ["Si", 0.25, 0.25, 0.2637], ["Si", 0.0, 0.5, 0.2637], ["Si", 0.25, 0.75, 0.2637], ["Si", 0.5, 0.0, 0.2637], ["Si", 0.75, 0.25, 0.2637], ["Si", 0.5, 0.5, 0.2637], ["Si", 0.75, 0.75, 0.2637], ["Si", 0.125, 0.375, 0.2198], ["Si", 0.375, 0.125, 0.2198], ["Si", 0.125, 0.875, 0.2198], ["Si", 0.375, 0.625, 0.2198], ["Si", 0.625, 0.375, 0.2198], ["Si", 0.875, 0.125, 0.2198], ["Si", 0.625, 0.875, 0.2198], ["Si", 0.875, 0.625, 0.2198], ["Si", 0.0, 0.25, 0.1758], ["Si", 0.25, 0.0, 0.1758], ["Si", 0.0, 0.75, 0.1758], ["Si", 0.25, 0.5, 0.1758], ["Si", 0.5, 0.25, 0.1758], ["Si", 0.75, 0.0, 0.1758], ["Si", 0.5, 0.75, 0.1758], ["Si", 0.75, 0.5, 0.1758], ["Si", 0.125, 0.125, 0.1319], ["Si", 0.375, 0.375, 0.1319], ["Si", 0.125, 0.625, 0.1319], ["Si", 0.375, 0.875, 0.1319], ["Si", 0.625, 0.125, 0.1319], ["Si", 0.875, 0.375, 0.1319], ["Si", 0.625, 0.625, 0.1319], ["Si", 0.875, 0.875, 0.1319], ["Si", 0.0018, 0.9984, 0.0863], ["Si", 0.2482, 0.2501, 0.0878], ["Si", 0.0011, 0.4995, 0.0865], ["Si", 0.2507, 0.7482, 0.0867], ["Si", 0.4985, 0.0007, 0.0873], ["Si", 0.7497, 0.2508, 0.0873], ["Si", 0.5027, 0.4967, 0.0899], ["Si", 0.7493, 0.7525, 0.0882], ["Si", 0.1268, 0.3746, 0.0416], ["Si", 0.3747, 0.1265, 0.0435], ["Si", 0.1317, 0.8741, 0.04], ["Si", 0.3757, 0.6142, 0.0463], ["Si", 0.6252, 0.3771, 0.044], ["Si", 0.8735, 0.1274, 0.0427], ["Si", 0.6212, 0.8749, 0.0432], ["Si", 0.8726, 0.6261, 0.044], ["Si", 0.018, 0.2309, 0.9991], ["Si", 0.2326, 0.0281, 0.9972], ["Si", 0.9795, 0.768, 0.0006], ["Si", 0.2819, 0.4703, 0.9993], ["Si", 0.4873, 0.2652, 0.0012], ["Si", 0.7654, 0.9828, 0.0005], ["Si", 0.5134, 0.7229, 0.0042], ["Si", 0.7244, 0.5255, 0.0009], ["O", 0.8953, 0.2761, 0.7189], ["O", 0.0374, 0.0095, 0.4857], ["O", 0.97, 0.2713, 0.952], ["O", 0.7368, 0.0053, 0.9482], ["Zr", 0.2158, 0.2448, 0.5546], ["Al", 0.1903, 0.557, 0.904], ["Al", 0.2565, 0.0903, 0.8965], ["Al", 0.4393, 0.0357, 0.5332], ["O", 0.4035, 0.3179, 0.8098], ["O", 0.7648, 0.3949, 0.543], ["O", 0.6755, 0.1724, 0.5798], ["Zr", 0.0614, 0.2616, 0.7476], ["Zr", 0.4026, 0.5677, 0.6013], ["O", 0.0587, 0.4962, 0.6328], ["O", 0.4286, 0.314, 0.7277], ["O", 0.4122, 0.9617, 0.6598], ["Zr", 0.34, 0.2765, 0.6694], ["Al", 0.3204, 0.2425, 0.7649], ["O", 0.9657, 0.7956, 0.7198], ["O", 0.2298, 0.5359, 0.9568], ["O", 0.9986, 0.7378, 0.9495], ["O", 0.8661, 0.0516, 0.5566], ["O", 0.7833, 0.5277, 0.8411], ["O", 0.1486, 0.2126, 0.8859], ["O", 0.2165, 0.2129, 0.6262], ["Zr", 0.4324, 0.9286, 0.7703], ["O", 0.5112, 0.9829, 0.9088], ["O", 0.2599, 0.9491, 0.867], ["O", 0.8046, 0.9742, 0.7656], ["O", 0.893, 0.3295, 0.873], ["Al", 0.6165, 0.0967, 0.924], ["O", 0.3796, 0.3756, 0.4551], ["O", 0.1833, 0.2717, 0.7989], ["O", 0.6467, 0.3065, 0.794], ["O", 0.8212, 0.3763, 0.6376], ["O", 0.2224, 0.2148, 0.717], ["O", 0.9521, 0.1618, 0.6335], ["O", 0.2209, 0.2293, 0.4902], ["O", 0.7731, 0.8747, 0.8559], ["Zr", 0.8828, 0.7081, 0.5692], ["O", 0.4103, 0.1816, 0.5584], ["O", 0.5083, 0.645, 0.643], ["Al", 0.7167, 0.0007, 0.574], ["O", 0.3166, 0.4551, 0.6535], ["O", 0.0379, 0.5415, 0.8918], ["O", 0.1128, 0.4305, 0.7162], ["O", 0.6537, 0.7623, 0.7876], ["Zr", 0.3792, 0.6069, 0.8355], ["O", 0.4909, 0.0621, 0.4807], ["O", 0.6995, 0.6249, 0.5574], ["O", 0.5004, 0.7306, 0.8713], ["O", 0.3833, 0.3655, 0.9839], ["O", 0.7963, 0.2024, 0.4922], ["Zr", 0.599, 0.769, 0.5346], ["O", 0.0033, 0.5855, 0.5508], ["O", 0.5584, 0.5056, 0.4912], ["O", 0.5889, 0.5417, 0.7239], ["Al", 0.8546, 0.723, 0.6883], ["O", 0.8844, 0.3848, 0.449], ["O", 0.4209, 0.7561, 0.7191], ["O", 0.6861, 0.9589, 0.6286], ["O", 0.3686, 0.0933, 0.7746], ["O", 0.43, 0.6875, 0.5515], ["Zr", 0.8214, 0.3501, 0.8141], ["O", 0.663, 0.7491, 0.4758], ["O", 0.3152, 0.9341, 0.5429], ["O", 0.6195, 0.6275, 0.9862], ["Zr", 0.8971, 0.9879, 0.8284], ["Al", 0.5356, 0.2527, 0.5873], ["Al", 0.0626, 0.9204, 0.7369], ["O", 0.0531, 0.9289, 0.7954], ["Al", 0.9011, 0.5063, 0.6505], ["O", 0.869, 0.6683, 0.633], ["O", 0.8681, 0.8693, 0.4528], ["O", 0.1445, 0.9558, 0.6492], ["Al", 0.0966, 0.0969, 0.6261], ["O", 0.1208, 0.1246, 0.9885], ["O", 0.2419, 0.4353, 0.5687], ["Zr", 0.1545, 0.8189, 0.837], ["Zr", 0.8687, 0.5109, 0.9017], ["O", 0.381, 0.8702, 0.4501], ["O", 0.2774, 0.0055, 0.9464], ["O", 0.8933, 0.5686, 0.7039], ["O", 0.9307, 0.0707, 0.8846], ["O", 0.1132, 0.0861, 0.568], ["O", 0.7031, 0.7648, 0.7017], ["O", 0.2218, 0.7234, 0.488], ["O", 0.8727, 0.8776, 0.9888], ["Zr", 0.85, 0.2466, 0.5548], ["Al", 0.8471, 0.2385, 0.6654], ["O", 0.5418, 0.9891, 0.8158], ["O", 0.5669, 0.9509, 0.552], ["Zr", 0.0327, 0.5729, 0.7488], ["Al", 0.6356, 0.4811, 0.5402], ["Al", 0.5539, 0.6768, 0.6966], ["O", 0.9672, 0.4294, 0.7829], ["O", 0.7811, 0.6877, 0.9043], ["Al", 0.0827, 0.467, 0.5753], ["O", 0.0097, 0.0733, 0.7276], ["Al", 0.9872, 0.2164, 0.8994], ["Al", 0.849, 0.115, 0.739], ["O", 0.7431, 0.1311, 0.6931], ["O", 0.1354, 0.6776, 0.7888], ["Zr", 0.5236, 0.1664, 0.8313], ["O", 0.038, 0.8347, 0.5573], ["O", 0.3546, 0.5578, 0.7729], ["O", 0.2513, 0.6981, 0.8811], ["O", 0.499, 0.2115, 0.6427], ["Zr", 0.8688, 0.8469, 0.916], ["O", 0.4327, 0.778, 0.9645], ["O", 0.1888, 0.6472, 0.704], ["O", 0.2771, 0.462, 0.8668], ["O", 0.0308, 0.3212, 0.5582], ["Zr", 0.5195, 0.439, 0.7677], ["Al", 0.6969, 0.8666, 0.7483], ["Zr", 0.3983, 0.8523, 0.9082], ["O", 0.5585, 0.1944, 0.9632], ["Al", 0.2677, 0.3028, 0.8495], ["Zr", 0.278, 0.8458, 0.6662], ["O", 0.5472, 0.5436, 0.8251], ["Al", 0.0076, 0.9898, 0.5402], ["O", 0.002, 0.8433, 0.8703], ["O", 0.2216, 0.8722, 0.7317], ["O", 0.3704, 0.1836, 0.8726], ["Zr", 0.6711, 0.6943, 0.8457], ["Zr", 0.5837, 0.0432, 0.6672], ["O", 0.6483, 0.176, 0.8759], ["O", 0.7661, 0.8448, 0.5552], ["Al", 0.177, 0.5151, 0.672], ["O", 0.5252, 0.4177, 0.5788], ["O", 0.3384, 0.7824, 0.8022], ["O", 0.7877, 0.4712, 0.9578], ["O", 0.5762, 0.9599, 0.728], ["O", 0.2611, 0.7091, 0.6128], ["Al", 0.2835, 0.7018, 0.7504], ["O", 0.8921, 0.1758, 0.7952], ["Zr", 0.2314, 0.7831, 0.5491]]}, "definitions": "The barrier for holes is the channel's valence edge less the insulator's, and that for electrons is the insulator's conduction edge less the channel's. By our own rule, the glass's valence edge passes over one filled level for every 20 anions, which in oxides usually puts it 0.2 to 0.7 eV under the highest, and with nitrogen can put it further. Its conduction edge passes over up to as many empty levels that are spread over fewer than ten atoms.", "run_times": ["r²SCAN and HSE06 on the channel's crystal in our DFT code (8 atoms): 26 s on 16 vCPUs (Intel Xeon).", "melt, quench and vibrations of the glass with PET-MAD, 6 runs (110 atoms): 1,083 to 4,447 s each on 4 vCPUs (AMD EPYC, Intel Xeon).", "r²SCAN relaxation of the glass in our DFT code, 6 runs (110 atoms): 102 to 348 s each on 16 vCPUs (AMD EPYC, Intel Xeon).", "levels of the glass in our DFT code, once with HSE06 and twice with dielectric-dependent PBE0, 6 runs (110 atoms): 188 to 1,112 s each on 16 vCPUs (AMD EPYC, Intel Xeon).", "melt and quench of the insulator on the channel with PET-MAD, 10 runs (225 atoms): 626 to 2,172 s each on 16 vCPUs (AMD EPYC, Intel Xeon).", "r²SCAN relaxation of the stack in our DFT code, 10 runs (225 atoms): 92 to 371 s each on 16 vCPUs (AMD EPYC, Intel Xeon)."]}